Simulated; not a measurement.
{"formula": "CuGa2Cl8", "space_group": "P2_1/c", "property": "magnetic ground state among collinear orders", "method": {"name": "r²SCAN+U+rVV10 (U = 3 eV on Cu)", "program": "dft", "known_error": "It can choose the wrong order, or give one to a crystal that really has none, and on three antiferromagnets of divalent Cu in our tests, r²SCAN with a U made the strongest coupling 1.3 to 1.9 times the measured one. Its competing phases and elements may have used any of our builds. Put on one zero, their energies agreed within 0.13 meV per atom in nine of ten, but about one magnetic run in fifty ended in another state."}, "notes": ["The moments are spins alone, and a site's is that within a sphere whose radius is about 0.4 of its atom's shortest bond.", "A label such as Cl1 counts that element's sites, in the structure's order.", "In our tests on five chlorides and bromides, the gap in r²SCAN with a U was up to 1.5 eV too narrow."], "caution": "Some of these results are doubtful; see the notes after them.", "structure": {"cell": {"a": 6.352, "b": 7.347, "c": 11.996, "beta": 93.04}, "sites": [["Cu", "2a", 0, 0, 0], ["Ga", "4e", 0.1891, 0.2371, 0.6919], ["Cl", "4e", 0.1332, 0.7314, 0.3936], ["Cl", "4e", 0.1717, 0.2265, 0.3692], ["Cl", "4e", 0.3048, 0.0044, 0.1145], ["Cl", "4e", 0.3539, 0.006, 0.6369]], "relaxed_in": "r²SCAN+U+rVV10 (U = 3 eV on Cu)", "starting_structure": "a measured one from the Crystallography Open Database"}, "values": {"magnetic_order": "ferromagnetic", "kind_of_order_is_decided_in_this_method": false, "net_moment_μB_per_formula_unit": 1.0, "magnetisation_T": 0.042, "site_moments_μB": {"Cu": 0.6, "Cl1": 0.08, "Cl3": 0.08}, "list_of_orders": [{"order": "parallel spins", "energy_meV_per_magnetic_atom": 0}, {"order": "spins opposed in all of the Cu–Cu pairs at 6.35 Å, none at 7.03 Å and none at 7.35 Å", "energy_meV_per_magnetic_atom": 0.0}, {"order": "spins opposed in none of the Cu–Cu pairs at 6.35 Å, half at 7.03 Å and none at 7.35 Å", "energy_meV_per_magnetic_atom": 0.1}, {"order": "spins opposed in all of the Cu–Cu pairs at 6.35 Å, half at 7.03 Å and none at 7.35 Å", "energy_meV_per_magnetic_atom": 0.1}]}, "ground_state": {"method": "r²SCAN+U+rVV10", "program": "dft", "energy_above_hull_meV_per_atom": 0}, "notes_on_the_results": {"notes": ["By their coarse meshes of k-points, the list's energies can be several meV off.", "The lowest orders that were compared lie within 1 meV per magnetic atom of each other, so in this method the crystal would order only below about 10 K, if at all, unless other pairs of spins couple more strongly.", "Its volume ends 6% smaller than in the measured structure from which it began. The calculation leaves out thermal and zero-point expansion.", "The magnetic order is undecided, since the lowest states are too close to rank with confidence. One of them has opposed spins and no net moment, and the values are for another.", "This is the lowest state found from nine collinear starts. The list's distances and energies, per Cu, are from rougher runs with fewer k-points, on the structure relaxed from parallel spins. The list leaves out further states, from +0.1 up.", "The electrons with a U may settle in several states, and this is the lowest that a search found in this cell."]}}